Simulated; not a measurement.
{"formula": "MgTiPt2Sb2", "space_group": "I-42d", "property": "refractive index and optical absorption", "method": {"name": "r²SCAN by independent particles, moved to HSE06's gap, without excitons, local fields, phonons or spin–orbit coupling", "program": "dft", "known_error": "In our tests on 54 crystals with direct gaps over 1.2 eV, it missed the refractive index measured below the gap by 3% on average, while Abbe numbers were about a quarter too high, and absorption near the edge was often only half the measured."}, "notes": ["If p, d or f levels of Pt and Sb form a band edge, spin–orbit coupling mixes them, which can brighten a weak or forbidden transition, though not one that parity forbids, and can shrink the spread between polarisations.", "The onsets share the error of HSE06's gap. In our tests on nine compounds of Pd, Pt or Ir without moments, none an oxide, fluoride or chloride, HSE06 missed the measured gap by 0.3 eV on average, either way."], "caution": "Some of these results are doubtful; see the notes after them.", "values": {"refractive_index_at_long_wavelengths": 4.23, "electronic_permittivity": 17.9, "refractive_index_at_589_nm": 4.7, "refractive_index_at_589_nm_by_polarisation": {"across c": 4.68, "along c": 4.76}, "birefringence_at_long_wavelengths": 0.023, "birefringence_at_589_nm": 0.085, "abbe_number": null, "onset_of_direct_absorption_at_1_per_μm_eV": 1.07, "onset_above_band_gap_eV": 0.02, "onset_of_direct_absorption_at_10_per_μm_eV": 1.38, "direct_absorption_at_589_nm_per_μm": 40, "efficiency_of_an_ideal_solar_cell_0.5_μm_thick_by_direct_absorption_percent": 31.2}, "structure": {"cell": {"a": 6.231, "c": 12.527}, "sites": [["Mg", "4a", 0, 0, 0], ["Ti", "4b", 0, 0, 0.5], ["Pt", "8d", 0.2706, 0.25, 0.125], ["Sb", "8c", 0, 0, 0.2441]], "relaxed_in": "r²SCAN", "starting_structure": "a calculated one from the Open Quantum Materials Database"}, "ground_state": {"method": "r²SCAN", "program": "dft", "energy_above_hull_meV_per_atom": 0, "magnetic_order": "none"}, "notes_on_the_results": {"notes": ["Every transition is moved up by 0.24 eV, which makes the least direct gap 1.05 eV, as in HSE06. That is also its band gap.", "The transition across r²SCAN's least direct gap, at Γ, is weak: its Kane energy 2|p|²/m is 0.90 eV, as a mean over polarisations (0.00 across c and 2.7 along c). The first transition at that point whose mean Kane energy is 1 eV or more lies 0.16 eV higher.", "Some polarisation reaches 1 per μm at 1.05 eV, and at 1.17 eV all of them do, a spread of 0.12 eV. By axis, it is first reached at 1.17 eV across c and 1.05 eV along c.", "Up to 8 eV, the mean ε₂, smoothed by 0.1 eV, has peaks of 24 at 3.0 eV and 13 at 5.2 eV.", "Light of 589 nm lies above the direct gap, so the index there is the real part of a complex one, which we haven't tested and which can change fast with the wavelength. The mean index doesn't rise from 656 nm to 486, where it is 5.18 and 4.51, so it has no Abbe number.", "Sunlight (AM1.5G) offers 45.7 mA/cm² above the band gap of 1.05 eV, of which a film 500 nm thick on a mirror, with no reflection at its front, absorbs 44.7. With only the radiative loss of a perfect absorber with that gap, a film's efficiency would be 31.2%.", "Spin–orbit coupling, which is left out, narrows the least direct gap by 0.06 eV, and may move the onsets by as much.", "The remaining notes are on the crystal's structure and ground state.", "Without spin–orbit coupling, a narrow gap in r²SCAN of a compound of Sb, Te, Hg or Tl can be too wide as well as too narrow."]}, "run_times": {"this_property": ["HSE06 single point with band energies (12 atoms, 75 k-points, bands at 5 k-points): 57 s on 16 vCPUs (Intel Xeon).", "r²SCAN single point with independent-particle optics (12 atoms, 147 k-points, 165 bands, k·p interpolation between the k-points): 54 s on 4 vCPUs (AMD EPYC).", "r²SCAN single point with independent-particle optics (12 atoms, 147 k-points, 1 k-point for the optics, 48 empty bands): 20 s on 4 vCPUs (AMD EPYC).", "Together these used 20 vCPU-minutes."]}}